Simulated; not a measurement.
{"material": "amorphous Sn₅₄Ge₂₃In₂₃ oxide", "family": "amorphous oxide semiconductors", "design": {"base": "Sn", "second": "In", "second_percent": 23, "third": "Ge", "third_percent": 23, "fourth": null, "fourth_percent": 0}, "nominal_atomic_percent": {"Ge": 7.97, "In": 7.97, "O": 65.34, "Sn": 18.72}, "method": "The learned potential PET-MAD-S 1.6 cooled 6 melts of about 100 atoms (starting temperature 3200 to 3700 K) at 71 to 81 K/ps, with its pressure corrected to DFT's, to 45% of their starting temperature, and then to 300 K in a few ps. r²SCAN+rVV10 then relaxed each glass's atoms and volume at 0 K. Springs kept the hot anions from pairing. So fast a quench leaves more disorder than a real glass has, and the composition may really crystallise or unmix. VASP then calculated the cells in r²SCAN+rVV10 at one k-point, without spin. A cell counts as relaxed if no force is over 0.15 eV/Å. A learned potential proposes how the ions follow a strain or a field, and directions in which it slides are pinned. That can leave one cell's modulus a fifth too high. The moduli are Voigt's averages, an upper bound. Neighbours are counted within 1.32 times the cation's usual distance to its three nearest anions, and their means are over the cations. The mean bond length averages each kind of bond's median. The formation energy is from the elements' crystals and molecules, whose runs had their own cutoff and k-meshes, with no correction. The electrons' responses are plain r²SCAN's. ε∞ is from our DFT code, by perturbation theory on a 3×3×3 mesh, with the cells as VASP had relaxed them. The ions' part of κ is VASP's, with Born charges from a finite field at one k-point. The spectrum is VASP's, of independent electrons on a 3×3×3 mesh, with the empty bands raised by HSE06's shift. Tauc's line is fitted where α is 30,000 to 200,000 per cm, and no gap is given where it ends well below the cells' lowest transitions. The index is at 633 nm, from our DFT code's ε∞, with that spectrum's dispersion.", "check_against_measurements": {"summary": "Against measurements on dense films and bulk glasses of oxides and oxynitrides, this method's mean error, and its root-mean-square error in a change, were: density 1% low and 5% (45 cases); Young's modulus 18% low and 21% (29 cases); index 1% high and 3% (34 cases); dielectric constant κ 3% low and 37% (76 cases); Tauc gap 13% low and 23% (31 cases, and 1 with no value). Over amorphous materials of all sorts, they were 1% high and 2% for 50 bond lengths, and 1% high and 13% for 53 coordination numbers. No formation energy or thermal conductivity was compared. Those cases had ε∞ from VASP's finite field at one k-point, so the index and κ with our DFT code's ε∞ haven't been compared with measurements.", "properties": {"density": {"bar": "met", "least_change_taken_as_resolved": "12%"}, "Young's modulus": {"bar": "missed, with an error in a change of 21% (23% among films), against a bar of 11% and 64% for predicting no change", "least_change_taken_as_resolved": "26%"}, "refractive index": {"bar": "missed, with an error in a change of 4.1% among films, against a bar of 3.5% and 19% for predicting no change", "least_change_taken_as_resolved": "7%"}, "dielectric constant κ": {"bar": "missed, with an error in a change of 37% (45% among films), against a bar of 15% and 90% for predicting no change", "least_change_taken_as_resolved": "57%"}, "mean bond length": {"bar": "missed, with an error in a change of 2.7% among films, against a bar of 2% and 22% for predicting no change", "least_change_taken_as_resolved": "4%"}, "mean coordination number": {"bar": "missed, with an error in a change of 13% (15% among films), against a bar of 10% and 69% for predicting no change", "least_change_taken_as_resolved": "17%"}}}, "density_g_per_cm3": {"mean": 6.12, "standard_error": 0.041, "cells": 6}, "youngs_modulus_gpa": {"mean": 104.234, "standard_error": 3.264, "cells": 6}, "refractive_index": {"mean": 2.063, "standard_error": 0.011, "cells": 4}, "static_dielectric_constant": {"mean": 13.11, "standard_error": 0.641, "cells": 4}, "mean_coordination": {"mean": 5.502, "standard_error": 0.03, "cells": 6}, "mean_bond_length_angstrom": {"mean": 2.038, "standard_error": 0.004, "cells": 6}, "formation_energy_ev_per_atom": {"mean": -1.737, "standard_error": 0.004, "cells": 6}, "reuss_lower_bound_on_youngs_modulus_gpa": 88.826, "neighbours": {"Ge": {"O": {"number": 4.417, "median_distance_angstrom": 1.782}}, "In": {"O": {"number": 5.812, "median_distance_angstrom": 2.167}}, "O": {"Ge": {"number": 0.538, "median_distance_angstrom": 1.782}, "In": {"number": 0.708, "median_distance_angstrom": 2.167}, "Sn": {"number": 1.673, "median_distance_angstrom": 2.065}}, "Sn": {"O": {"number": 5.832, "median_distance_angstrom": 2.065}}}, "notes_on_the_results": {"remarks": ["HSE06's highest filled and lowest empty levels at Γ, which may be a defect's, lie 2.55, 2.41, 2.55, 2.20 eV apart in the cells. It puts the six levels on each side of the gap 1.13 eV further apart, on average, than r²SCAN does.", "No Tauc gap is given, since the fitted line ends below the cells' lowest transitions.", "The cells' own indices are 2.049, 2.048, 2.063, 2.093, and those cells' mean density is 6.138 g/cm³."]}, "run_times": ["r²SCAN response to a field in our DFT code, 4 runs (98 to 101 atoms): 26 to 33 s each on one H100."]}